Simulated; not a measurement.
{"formula": "YRuRhB2", "space_group": "I-4m2", "property": "plasma frequency and Fermi velocity", "method": {"name": "r²SCAN", "program": "The DFT code and BoltzTraP2 26.3.1", "known_error": "In our tests on 28 metals, its plasma frequencies missed the measured ones by 13% in the median and were mostly too high, most of all in the magnets Fe and FeSn, at 1.7 and 2.6 times the measured."}, "notes": ["BoltzTraP2 interpolated the bands from 264 irreducible k-points. The sums over the Fermi surface are at 300 K, without spin–orbit coupling. The plasma frequency is Drude's, unscreened. All electrons are taken to have one mean free path λ, which isn't calculated. Correlations that make electrons heavier are left out."], "values": {"plasma_frequency_eV": 2.6, "rms_fermi_velocity_1e5_m_per_s": 5.49, "resistivity_times_mean_free_path_1e-16_ohm_m2": 41.6, "lowest_plasma_frequency_eV": 1.85, "highest_plasma_frequency_eV": 2.91, "resistivity_times_mean_free_path_along_best_axis_1e-16_ohm_m2": 35.0, "resistivity_times_mean_free_path_along_worst_axis_1e-16_ohm_m2": 66.8}, "structure": {"cell": {"a": 3.886, "c": 9.383}, "sites": [["Y", "2a", 0, 0, 0], ["Ru", "2c", 0, 0.5, 0.25], ["Rh", "2d", 0, 0.5, 0.75], ["B", "4e", 0, 0, 0.3393]], "relaxed_in": "r²SCAN", "starting_structure": "a calculated one from the Alexandria database"}, "ground_state": {"method": "r²SCAN", "program": "dft", "energy_above_hull_meV_per_atom": 39, "magnetic_order": "none"}, "notes_on_the_results": {"notes": ["The plasma frequency is 2.91 eV in the ab plane and 1.85 along c, with a root mean square of 2.60. On their own k-mesh, these sums have 0.12 states per eV and atom at the Fermi level.", "The resistivity times λ is 35.0 × 10⁻¹⁶ Ω m² in the ab plane and 66.8 along c, with a harmonic mean of 41.6."]}, "run_times": {"this_property": ["r²SCAN single point with band energies, 3 runs (5 atoms, 600 k-points): from 15 s (bands at 108 k-points) to 19 s (bands at 264 k-points) on 4 vCPUs (AMD EPYC), summing to 49 s.", "BoltzTraP2, band interpolation and Boltzmann transport, 2 runs (5 atoms, 4 bands): 4 s (108 irreducible k-points) and 6 s (264 irreducible k-points) on 4 vCPUs (Intel Xeon).", "Together these used 3.9 vCPU-minutes."]}}